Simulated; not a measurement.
{"formula": "Ca4Pd", "space_group": "Ibam", "property": "relaxed structure and formation energy", "method": {"name": "r²SCAN", "program": "dft", "known_error": "On alloys and other crystals with few anions or none in our tests, it missed measured formation enthalpies by 0.05 eV per atom and volumes by 1.5% on average. Its competing phases and elements may have used any of our builds. Put on one zero, their energies agreed within 0.13 meV per atom in nine of ten, but about one magnetic run in fifty ended in another state."}, "notes": ["A learned potential took the relaxation's first steps, and DFT finished it. No distortion of lower symmetry was looked for, except any that an order of spins or orbitals brings, so the crystal may be unstable against one.", "The hull is built from a list of measured and predicted phases of these elements, in the same method. Most of those were relaxed by a learned potential and then loosely by DFT, which in a few left the potential's cell as it was.", "In our tests the cohesive energies of 22 transition metals missed by 0.4 eV per atom on average, and a compound carries its elements' errors in proportion.", "The states at the Fermi level are averaged over about 0.1 eV.", "A label such as Ca1 counts that element's sites, in the structure's order.", "The formation energy is relative to fcc Ca and fcc Pd (ferromagnetic in r²SCAN, unlike the real metal; the moments lower that metal by about 10 meV per Pd atom).", "Our list of phases has no other structure of this formula, so none was compared."], "structure": {"cell": {"a": 7.302, "b": 14.609, "c": 6.507}, "sites": [["Ca", "8j", 0.15, 0.1664, 0], ["Ca", "8j", 0.1907, 0.4249, 0], ["Pd", "4a", 0, 0, 0.25]], "relaxed_in": "r²SCAN", "before_relaxation": {"source": "a calculated one from the Alexandria database", "space_group": "Ibam", "cell": {"a": 7.383, "b": 14.696, "c": 6.289}, "sites": [["Ca", "8j", 0.1476, 0.1688, 0], ["Ca", "8j", 0.1846, 0.4243, 0], ["Pd", "4a", 0, 0, 0.25]]}}, "values": {"formation_energy_eV_per_atom": -0.292, "energy_above_hull_meV_per_atom": 47, "cohesive_energy_eV_per_atom": 2.78, "band_gap_eV": 0.0, "states_at_fermi_level_per_eV_per_atom": 0.75, "unenhanced_sommerfeld_coefficient_mJ_per_K2_per_mol_of_atoms": 1.77, "density_g_per_cm3": 2.55, "volume_Å3_per_atom": 34.71, "magnetic_order": "none", "dimensions_of_bonding": 3, "is_polar": false, "nearest_neighbours_Å": {"Ca–Pd": 2.99}, "neighbours": {"Ca1": "2 Pd at 3.12 Å (63° apart) and 7 Ca at 3.61 to 3.92 Å", "Ca2": "2 Pd at 2.99 Å (66° apart) and 6 Ca at 3.55 to 3.79 Å", "Pd": "8 Ca (4 at 2.99 and 4 at 3.12 Å) and 2 Pd at 3.25 Å"}, "lowest_mixture_of_other_formulas": [{"formula": "Ca5Pd", "space_group": "Pnma", "share_of_atoms": 0.6, "formation_energy_eV_per_atom": -0.283, "structure_is_by_analogy": true}, {"formula": "Ca3Pd", "space_group": "Pnma", "share_of_atoms": 0.4, "formation_energy_eV_per_atom": -0.424, "structure_is_from": "the Materials Project"}], "energy_above_that_mixture_meV_per_atom": 47}, "notes_on_the_results": {"notes": ["The relaxed crystal is itself among the listed phases, one from Alexandria.", "No lower state came from starting with parallel or opposed spins."]}, "run_times": {"relaxation_and_ground_state": ["The learned potential PET-MAD, first guess at the structure, which DFT may not use (10 atoms): 9 s on 4 vCPUs (AMD EPYC).", "r²SCAN single point, 6 runs (10 atoms): from 12 s (96 k-points, light settings) to 40 s (96 k-points, spin-polarised, light settings) on 4 vCPUs (Intel Xeon), summing to 2.6 min.", "r²SCAN single point, 4 runs (20 atoms, spin-polarised, light settings): from 10 s to 20 s (both of those: 64 k-points) on 16 vCPUs (AMD EPYC), summing to 59 s.", "r²SCAN relaxation, 2 runs (10 atoms): 10 s (120 k-points, 7 steps) and 16 s (256 k-points, 5 steps) on 16 vCPUs.", "r²SCAN single point with band energies (10 atoms, 128 k-points, bands at 115 k-points): 9 s on 16 vCPUs (AMD EPYC).", "Together these used 36 vCPU-minutes."]}}